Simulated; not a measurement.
{"formula": "BaGd2Si3O10", "space_group": "P2_1/m", "property": "a calculation that gave no result", "of": {"calculation": "magnetocrystalline anisotropy", "settings": {"functional": "r2SCAN", "self-consistent": true}}, "method": {"name": "magnetocrystalline anisotropy, for the crystal as relaxed in r²SCAN", "program": "dft"}, "notes": ["The remaining notes are on the crystal's structure and ground state.", "The gap in r²SCAN is typically 20 to 30% too narrow, by our tests.", "r²SCAN can choose the wrong magnetic order, or give one to a crystal that really has none."], "structure": {"cell": {"a": 5.451, "b": 12.248, "c": 6.94, "beta": 106.4}, "sites": [["Ba", "2e", 0.2361, 0.25, 0.4841], ["Gd", "4f", 0.1612, 0.5976, 0.1872], ["Si", "2e", 0.4148, 0.25, 0.0113], ["Si", "4f", 0.3047, 0.5638, 0.7146], ["O", "2e", 0.1243, 0.25, 0.8662], ["O", "2e", 0.6207, 0.25, 0.8839], ["O", "4f", 0.1027, 0.5538, 0.8492], ["O", "4f", 0.1684, 0.626, 0.5073], ["O", "4f", 0.4253, 0.0531, 0.6878], ["O", "4f", 0.4505, 0.1428, 0.1593]], "relaxed_in": "r²SCAN", "starting_structure": "a measured one from the Crystallography Open Database"}, "ground_state": {"method": "r²SCAN", "program": "dft", "energy_above_hull_meV_per_atom": 4, "magnetic_order": "antiferromagnetic"}, "notes_on_the_results": {"notes": ["The anisotropy is not settled, since the spins' response to spin–orbit coupling comes out unstable. An unstable response may be the method's fault, or the calculated collinear order may be no minimum."]}, "run_times": {"this_calculation": ["r²SCAN single point with force-theorem magnetic anisotropy, stopped by an error, 3 runs (32 atoms, 24 k-points, spin-polarised): 2.2 to 3.6 min each on 16 vCPUs (AMD EPYC), summing to 8.1 min."]}}